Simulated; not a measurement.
{"formula": "Cs3NdTm2Se6", "space_group": "C2/m", "property": "relaxed structure and formation energy", "method": {"name": "r²SCAN+rVV10", "program": "our DFT code"}, "notes": ["A learned potential took the relaxation's first steps, and DFT finished it. No distortion of lower symmetry was looked for, except any that an order of spins or orbitals brings, so the crystal may be unstable against one.", "The hull is built from a list of measured and predicted phases of these elements, in the same method. Most of those were relaxed by a learned potential and then loosely by DFT, which in a few left the potential's cell as it was.", "A label such as Cs1 counts that element's sites, in the structure's order.", "The formation energy is relative to bcc Cs, double hcp Nd, hcp Tm (taken without spin, though weak 5d moments would lower that metal by about 25 meV per atom in r²SCAN with 4f frozen) and trigonal Se.", "Our list of phases has no other structure of this formula, so none was compared.", "Nd and Tm are calculated as trivalent, with their 4f electrons held in the core, so those moments and levels are left out. Their PAW files are pslibrary's, regenerated with an added f projector that was set by agreement with VASP.", "Holding 4f in the core leaves false steps in formation energy from one lanthanide to the next. The energy above the hull mostly cancels these steps. A frozen 4f shell overstates the lanthanides' contraction. In our r²SCAN tests against measured cells, insulators' volumes were typically 2% too large with Pr or Nd and 1 to 2% too small with Dy to Tm, against 0.5% too large with Y, La or Lu. Tm's empty 4f level may really lie below the conduction band, and narrow the gap.", "The gap in r²SCAN+rVV10 is usually too narrow, unless a real 4f level lies inside it."], "values": {"formation_energy_eV_per_atom": -2.024, "energy_above_hull_meV_per_atom": 6, "band_gap_eV": 2.09, "gap_is_direct": false, "least_direct_gap_eV": 2.5, "density_g_per_cm3": 5.86, "volume_Å3_per_atom": 32.0, "magnetic_order_without_4f_moments": "none", "dimensions_of_bonding": 3, "is_polar": false, "nearest_neighbours_Å": {"Tm–Se": 2.85, "Nd–Se": 2.96, "Cs–Se": 3.51}, "neighbours": {"Cs1": "6 Se (2 at 3.51 and 4 at 3.59 Å)", "Cs2": "6 Se (2 at 3.53, 2 at 3.58 and 2 at 3.59 Å)", "Nd": "6 Se at 2.96 Å [NdSe₆ octahedron, angles 85 to 95°]", "Tm": "6 Se at 2.85 Å [TmSe₆ octahedron, angles 84 to 93°]", "Se1": "2 Tm at 2.85 Å, 1 Nd at 2.96 Å and 3 Cs (1 at 3.51 and 2 at 3.58 Å)", "Se2": "2 Tm at 2.85 Å, 1 Nd at 2.96 Å and 3 Cs (1 at 3.53 and 2 at 3.59 Å)"}, "lowest_mixture_of_other_formulas": [{"formula": "CsTmSe2", "space_group": "R-3m", "share_of_atoms": 0.667, "formation_energy_eV_per_atom": -2.029, "structure_is_by_analogy": true}, {"formula": "CsNdSe2", "space_group": "P6_3/mmc", "share_of_atoms": 0.333, "formation_energy_eV_per_atom": -2.032, "structure_is_by_analogy": true}], "energy_above_that_mixture_meV_per_atom": 6}, "structure": {"cell": {"a": 7.303, "b": 12.648, "c": 8.664, "beta": 106.33}, "sites": [["Cs", "2a", 0, 0, 0], ["Cs", "4g", 0, 0.3364, 0], ["Nd", "2d", 0, 0.5, 0.5], ["Tm", "4h", 0, 0.1669, 0.5], ["Se", "4i", 0.2168, 0, 0.6858], ["Se", "8j", 0.235, 0.3274, 0.6872]], "relaxed_in": "r²SCAN+rVV10", "before_relaxation": {"source": "a calculated one from the Alexandria database", "space_group": "C2/m", "cell": {"a": 7.414, "b": 12.841, "c": 8.737, "beta": 106.45}, "sites": [["Cs", "2a", 0, 0, 0], ["Cs", "4g", 0, 0.3358, 0], ["Nd", "2d", 0, 0.5, 0.5], ["Tm", "4h", 0, 0.1669, 0.5], ["Se", "4i", 0.2173, 0, 0.6848], ["Se", "8j", 0.2342, 0.3278, 0.6859]]}}, "notes_on_the_results": {"notes": ["Through its 6 Se, Nd shares edges with 6 Tm. Through its 6 Se, Tm shares edges with 3 Nd and 3 Tm. That count leaves out Cs.", "No moments survive from a start with parallel spins.", "The band gap is indirect, from Γ to the zone-boundary point k = (0.5, 0.5, −0.5). The least direct gap lies at a point near k = (0.48, 0.35, −0.49). Here k is in the reciprocal axes of the conventional cell."], "on_the_method": {"known_error": "On compounds with a large volume per atom in our tests, it missed measured formation enthalpies by 0.06 eV per atom and volumes by 1.7% on average. Its competing phases and elements may have used any of our builds. Put on one zero, their energies agreed within 0.13 meV per atom in nine of ten, but about one magnetic run in fifty ended in another state."}}, "run_times": {"relaxation_and_ground_state": ["The learned potential PET-OMat, first guess at the structure, which DFT may not use (12 atoms): 11 s on 4 vCPUs (AMD EPYC).", "Our DFT code, r²SCAN+rVV10 single point (12 atoms, 3×3×3 k-mesh, spin-polarised): 22 s on 4 vCPUs (Intel Xeon).", "Our DFT code, r²SCAN+rVV10 single point (12 atoms, 100 k-points): 12 s on 16 vCPUs (Intel Xeon).", "Our DFT code, r²SCAN+rVV10 relaxation (12 atoms, 3×3×3 k-mesh, 5 steps): 20 s on 16 vCPUs (Intel Xeon).", "Our DFT code, r²SCAN+rVV10 single point with band energies, 3 runs (12 atoms, 24 k-points): from 6 s (bands at 36 k-points) to 24 s (bands at 77 k-points) on 16 vCPUs, summing to 41 s.", "Together these used 22 vCPU-minutes."]}}